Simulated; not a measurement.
{"formula": "VS4I", "space_group": "P-1", "property": "electric field gradients and quadrupole couplings", "method": {"name": "r²SCAN+rVV10", "program": "dft", "known_error": "In our tests on 74 crystals, none a known magnet or with a U, 83 quadrupole couplings lay typically 10% from the measured ones, but small ones can be far off, and in four salts with nearly degenerate d orbitals Fe's Mössbauer splittings were mostly 1.6 to 3 times too large."}, "notes": ["The gradients are for atoms at rest. Vzz is the tensor's principal value of largest size. A coupling is the size of eQVzz/h, for the isotope's tabulated quadrupole moment Q (Stone, IAEA, INDC(NDS)-0833, 2021). A site's number counts its element's sites in the structure's order.", "Spin–orbit coupling is left out, which can move the gradients at and beside I. In our tests it moved some heavy elements' by next to nothing, and Bi's in Bi₂Se₃ by over half.", "The gradients are those of the magnetic state, whose order, uneven filling of the orbitals or slight distortion can give a site a gradient or an asymmetry that the structure's symmetry forbids. Where it makes a site's atoms differ, the largest is given. An NQR line leaves out the hyperfine field of that order, which would split it.", "The remaining notes are on the crystal's structure and ground state.", "Without a U, r²SCAN+rVV10 can turn an insulating sulfide or selenide with moments into a metal, as r²SCAN did GaV₄S₈ in our tests, though most such metals had no gap in HSE06 either.", "r²SCAN+rVV10 can give a metal moments that are too large, or that the real one lacks, and can choose the wrong order."], "caution": "Some of these results are doubtful; see the notes after them.", "structure": {"cell": {"a": 6.062, "b": 6.87, "c": 7.608, "alpha": 96.54, "beta": 102.5, "gamma": 101.17}, "sites": [["V", "2i", 0.2505, 0.0007, 0.4994], ["S", "2i", 0.0186, 0.8484, 0.6861], ["S", "2i", 0.0839, 0.2817, 0.5816], ["S", "2i", 0.4193, 0.9548, 0.2398], ["S", "2i", 0.4757, 0.7676, 0.6027], ["I", "2i", 0.2514, 0.4774, 0.0223]], "relaxed_in": "r²SCAN+rVV10", "starting_structure": "a calculated one from the Open Quantum Materials Database"}, "values": {"sites": {"V": {"Vzz_1e21_V_per_m2": null}, "S1": {"Vzz_1e21_V_per_m2": 17.1, "asymmetry": 0.09, "isotope": "33S", "quadrupole_coupling_size_MHz": 28.6, "highest_NQR_line_MHz": 14.3}, "S2": {"Vzz_1e21_V_per_m2": 19.2, "asymmetry": 0.09, "isotope": "33S", "quadrupole_coupling_size_MHz": 32.3, "highest_NQR_line_MHz": 16.2}, "S3": {"Vzz_1e21_V_per_m2": 19.3, "asymmetry": 0.09, "isotope": "33S", "quadrupole_coupling_size_MHz": 32.3, "highest_NQR_line_MHz": 16.2}, "S4": {"Vzz_1e21_V_per_m2": 17.2, "asymmetry": 0.09, "isotope": "33S", "quadrupole_coupling_size_MHz": 28.9, "highest_NQR_line_MHz": 14.5}, "I": {"Vzz_1e21_V_per_m2": 91.9, "asymmetry": 0.06, "Vzz_axis": "along a (towards a neighbouring I)", "isotope": "127I", "quadrupole_coupling_size_MHz": 1529, "highest_NQR_line_MHz": 458}}}, "ground_state": {"method": "r²SCAN+rVV10", "program": "dft", "energy_above_hull_meV_per_atom": 20, "magnetic_order": "antiferromagnetic"}, "notes_on_the_results": {"notes": ["In 10²¹ V/m², Vzz comes out as +0.5 (asymmetry 0.98) at V. That isn't given as a value, since it changes much with the k-points.", "At I, a coarser mesh of k-points changes the gradient by 6%.", "By Löwdin's projections, I's p orbital along the axis of Vzz holds 1.32 electrons, and the two across it 1.89 each on average. These counts move charge from anions to cations, so they compare only between sites with like neighbours, and to about 0.03 electron. In our tests such counts followed large changes of a gradient, but not always those of about 10%.", "At S1, S2, S3 and S4, a coarser mesh of k-points may change the gradient by up to a quarter, or by 0.04 × 10²¹ V/m² where it is small.", "Where the asymmetry is near 1, Vzz's sign and axis say little."]}, "run_times": {"this_property": ["r²SCAN+rVV10 single point with electric field gradients, 2 runs (12 atoms, spin-polarised): 4.3 min (315 k-points) and 7.9 min (756 k-points) on 16 vCPUs (Intel Xeon).", "r²SCAN+rVV10 single point (12 atoms, 320 k-points, spin-polarised): 2.6 min on 16 vCPUs (AMD EPYC).", "Together these used 3.9 vCPU-hours."]}}